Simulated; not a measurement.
{"material": "amorphous Al₆₁Ti₂₉La₁₀ oxide", "nominal_atomic_percent": {"Al": 23.06, "La": 3.78, "O": 62.19, "Ti": 10.96}, "how_its_cells_were_made": "The learned potential PET-MAD-S 1.6 cooled 6 melts of about 100 atoms (starting temperature 3200 to 3800 K) at 70 to 84 K/ps, with its pressure corrected to DFT's, to 45% of their starting temperature, and then to 300 K in a few ps. VASP, in r²SCAN+rVV10 without spin, then relaxed each glass's atoms and volume at 0 K. Springs kept the hot anions from pairing. So fast a quench leaves more disorder than a real glass has, and the composition may really crystallise or unmix.", "cell": "Number 2 of 6. One cell's values scatter about the glass's.", "atoms_in_the_cell": {"Al": 22, "La": 4, "O": 61, "Ti": 11}, "structure": {"method": "A learned potential's quench, last relaxed in r²SCAN+rVV10 by our DFT code.", "cubic_cell_side_angstrom": 10.495, "positions_angstrom": {"Al": [[5.09, 0.38, 6.91], [10.36, 0.7, 4.99], [2.58, 10.49, 4.45], [2.15, 1.23, 7.26], [8.86, 9.69, 0.65], [5.66, 5.16, 6.4], [3.0, 4.33, 0.37], [6.21, 7.0, 3.91], [10.16, 1.95, 9.52], [4.09, 3.41, 8.37], [4.15, 9.85, 9.28], [8.36, 6.16, 5.46], [9.11, 7.14, 2.57], [3.29, 3.11, 3.58], [5.31, 4.33, 2.12], [0.4, 6.1, 0.45], [1.24, 8.73, 9.84], [6.74, 2.58, 7.14], [1.07, 4.78, 8.76], [9.51, 3.24, 4.23], [6.91, 8.65, 8.96], [5.04, 9.73, 3.85]], "La": [[6.76, 1.48, 10.3], [7.77, 5.0, 9.91], [2.93, 1.08, 1.11], [3.62, 7.57, 1.67]], "O": [[9.28, 6.21, 1.11], [6.31, 3.74, 0.81], [6.48, 6.92, 9.14], [10.3, 6.04, 9.22], [1.59, 0.98, 5.64], [3.56, 3.68, 1.91], [6.57, 6.44, 5.65], [8.83, 8.8, 2.16], [2.79, 5.04, 8.27], [2.06, 3.96, 4.53], [9.66, 2.36, 5.87], [0.13, 7.14, 3.5], [3.51, 0.26, 7.81], [7.31, 9.48, 10.43], [4.4, 8.15, 9.92], [1.79, 6.45, 5.26], [2.34, 8.86, 5.52], [5.45, 6.0, 2.62], [8.54, 8.49, 8.19], [6.11, 0.71, 3.28], [9.63, 7.39, 5.89], [3.38, 2.93, 9.89], [5.09, 3.33, 3.69], [8.97, 2.98, 0.21], [5.35, 4.76, 8.12], [6.48, 8.76, 3.44], [4.84, 0.42, 0.05], [7.97, 6.56, 3.72], [4.09, 5.67, 0.1], [0.75, 9.81, 3.95], [0.66, 4.96, 6.96], [1.32, 4.64, 0.07], [2.54, 9.8, 10.13], [6.47, 3.7, 5.84], [0.05, 3.34, 8.54], [4.36, 10.49, 5.29], [4.1, 7.39, 7.41], [8.55, 0.74, 1.57], [10.32, 1.78, 3.48], [6.54, 1.2, 6.05], [2.12, 5.78, 2.38], [8.63, 0.09, 4.48], [10.34, 4.14, 2.8], [10.19, 9.89, 6.32], [4.55, 7.75, 4.39], [7.89, 2.86, 3.56], [0.69, 8.34, 8.17], [2.94, 2.88, 7.02], [9.34, 4.71, 5.18], [2.86, 1.49, 3.42], [1.48, 7.45, 0.47], [8.84, 0.83, 8.93], [0.81, 0.9, 8.39], [5.77, 9.74, 8.15], [4.01, 5.35, 5.78], [0.58, 1.69, 0.61], [10.24, 9.53, 10.16], [8.01, 3.24, 8.09], [8.55, 5.66, 7.34], [5.38, 2.1, 8.12], [3.53, 9.64, 2.9]], "Ti": [[9.71, 7.16, 7.75], [1.02, 5.42, 3.63], [7.78, 10.17, 3.1], [4.62, 6.56, 9.01], [9.48, 3.85, 7.0], [6.45, 2.25, 4.37], [9.83, 2.32, 1.74], [3.43, 7.35, 5.74], [9.96, 10.06, 8.1], [0.6, 8.35, 5.01], [2.37, 4.61, 6.31]]}}, "density": {"method": "The volume that VASP's r²SCAN+rVV10 gave after the learned potential's quench.", "known_error": "It was 4% from the measured density (root mean square) in 45 oxide glasses and dense films.", "g_per_cm3": 3.81}, "thermal_conductivity": {"method": "Calculated by the harmonic theory of Allen and Feldman, in r²SCAN+rVV10 without spin, by our plane-wave PAW DFT code. That relaxed the cell's atoms again at its volume, to 0.003 eV/Å, and found its force constants by perturbation theory, at 500 eV and Γ. They were interpolated to 4×4×4 wavevectors, with the long-ranged forces of the Born charges. A mode's diffusivity sums its couplings to the others by the heat flux, and we gave that sum's delta function a Gaussian's standard deviation of 1.4 meV, which is four spacings of the lower half of the modes. The modes have Bose–Einstein statistics, and the structure is frozen at every temperature. Anharmonicity, the long free paths of sound waves, any electrons' heat and a film's interfaces are left out.", "known_error": "It usually reads low, and it failed its check on films. For about 55 bulk oxide glasses at room temperature, it gave a median 0.8 of the measured value, and 0.65 to 1.1 for eight in ten. About a quarter of those were measured as diffusivities, which we multiplied by our own heat capacities. For 19 oxide and nitride films the median was 0.8 too, but that range was 0.5 to 1.6, and it predicted the changes between one laboratory's films no better than assuming none. In–Zn and In–Ga–Zn oxides read 0.45 to 0.75, and no oxide of Hf or Zr could be checked. Other temperatures are nearly unchecked, and the cold values can be much lower still, as Si₃N₄'s was at 100 K.", "at_300_k_w_per_m_k": 1.13, "along_x_y_and_z_at_300_k_w_per_m_k": [1.11, 1.13, 1.14], "by_temperature_w_per_m_k": {"100 K": 0.459, "150 K": 0.703, "200 K": 0.889, "250 K": 1.03, "300 K": 1.13, "400 K": 1.25, "500 K": 1.33, "600 K": 1.37}}, "dielectric_response": {"method": "Perturbation theory in r²SCAN+rVV10 by our DFT code, on a shifted 2×2×2 mesh, with the ions' part from the harmonic modes at Γ. One soft mode can dominate that part in a cell.", "known_error": "These weren't themselves checked against measurements. In 356 oxide cells both constants were a median 2% above those of a method in VASP, whose static constant erred by about 25% against measured oxides. That one was 1.6 to 1.8 times too high for five of nine films with much La or Zr, and only 0.4 to 0.6 of the four highest measured constants, those of Nb₂O₅, SrTa₂O₆, LaLuO₃ and a bismuth borate.", "electronic_dielectric_constant": 3.69, "static_dielectric_constant": 14.7, "mean_born_charges_e": {"Al": 2.91, "La": 4.27, "O": -2.12, "Ti": 4.38}}, "run_times": ["r²SCAN+rVV10 relaxation, perturbation theory with a field and Allen–Feldman sums in our DFT code (98 atoms): 448 s on 16 vCPUs (AMD EPYC)."]}